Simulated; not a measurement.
{"fragment": "CHCHCHCHCH", "formula": "C5H5", "face": "Ir(100)", "about": "Part of a network of reactions for the thermal atomic layer deposition of Ir on itself. The slab was cut from the crystal at rev-vdW-DF2's lattice (a = 3.859 Å), and is 7.7 Å thick, with its lowest 60% of atoms held. In rev-vdW-DF2 its surface energy is 22% above that of the lowest face that was tried, (111). In rev-vdW-DF2's tests of this slab with Cl, CO and an adatom, a finer k-mesh than the energies' moved an energy of adsorption by up to 0.009 eV (0.5%), a wider cell (where the site was the same) by 0.02 eV (0.9%), and more held layers by 0.06 eV (3.3%), where the percentages are of those energies' mean size. This face is as it was cut. A real clean Ir(100) takes on a denser, nearly hexagonal top layer, which many adsorbates undo, and which wasn't calculated.", "method": "Plane-wave PAW DFT. rev-vdW-DF2 made the structures and vibrations, from starts that learned potentials proposed, and r²SCAN+rVV10, optB88-vdW and RPBE are single points on those structures. optB88-vdW is close kin to rev-vdW-DF2, so their agreement shows little, and RPBE has no dispersion, so it binds large fragments too weakly. A star marks what is adsorbed. Each fragment is alone in its cell on a clean face, where a film that grows is crowded and rough. Energies are electronic, with no zero-point energy unless they say so. The slab is Ir80, with its lowest 48 atoms held, in a cell of 1.19 nm² by 25 Å, with a dipole correction. Its k-mesh is 2×2 shifted for structures and 3×3 shifted for energies, which are extrapolated from a Gaussian smearing of 0.2 eV. Each energy had a search for lower electronic states. rev-vdW-DF2's also tested for a magnet, and the other methods have spin only where it found one. Free molecules and solids were relaxed in rev-vdW-DF2 too, in cells and meshes of their own, and each method has one cutoff for them and the slab. Atoms count as bonded within 1.22 times the sum of their covalent radii plus 0.1 Å, and hollows of different stacking aren't told apart. Wavenumbers are with the slab held still, so by the reduced mass the stretch of a bond to one of its atoms is too low, by up to about half where that atom is much the lighter.", "search": "The learned potential PET-MAD relaxed 112 starts, which were made by docking it at random sites. It then tried 96 changes to the lowest. Another learned potential relaxed 144 more starts. DFT relaxed 6 of the proposed structures.", "known_errors": ["Against 9 binding energies of H, O and small molecules on Ru, Rh and Ir, derived from measurements, the mean absolute error was 0.33 eV (29% of the mean size) in rev-vdW-DF2, 0.49 (43%) in r²SCAN+rVV10, 0.33 (29%) in optB88-vdW and 0.29 (25%) in RPBE. In rev-vdW-DF2, all of them were too strong. RPBE's error is mostly that of NH₃ and two alkanes, which it binds too weakly or not at all. In rev-vdW-DF2, 7 differences between them of over 0.2 eV (0.61 on average) were 25% off, and 100% had the right sign. So rev-vdW-DF2 missed our pass mark (0.2 eV and 25%, with differences under 50% off and 85% right in sign). Trends between faces are barely tested. No measured case had a halogen, a precursor or a large ligand, or was on Mo or a compound.", "A random 75 early fragments were searched again, about three times as hard and from another seed. In rev-vdW-DF2 that found a state over 0.1 eV lower (3% of a mean formation energy) in 6 of them, by at most 0.8 eV. The larger ones among them had had about 50 to 65 starts on PET-MAD, where later ones have 112."], "first_starts_that_became_something_else_on_PET-MAD": {"CHCHCHCHC* + H*": 12, "CHCHCHCCH* + H*": 3, "(Cp)*": 3, "CHCHCCHCH* + H*": 2, "others": 4}, "formation_energy_eV": {"reaction": "5 CH4(g) → CHCHCHCHCH* + 7.5 H2(g)", "rev-vdW-DF2": 3.21, "r²SCAN+rVV10": 3.55, "optB88-vdW": 3.37, "RPBE": 5.18, "range": "1.97 eV, 51% of their mean size (0.34 eV without RPBE)", "signs": "agree"}, "in_rev-vdW-DF2": {"bonded": "C to 2 Ir (×2); C to 1 Ir (×3)", "bonds_to_the_slab_Å": {"C1–Ir(s)": [2.03, 2.18], "C3–Ir(s)": [2.37], "C5–Ir(s)": [2.1], "C7–Ir(s)": [2.17], "C9–Ir(s)": [2.08, 2.12]}, "own_bonds_Å": {"C1–C3": 1.43, "C3–C5": 1.47, "C5–C7": 1.5, "C7–C9": 1.51}, "bader_charge_e": -0.47, "bader_charges_e": {"C1": -0.25, "C3": -0.07, "C5": -0.08, "C7": -0.08, "C9": -0.26}, "work_function_eV": {"clean": 5.81, "with_it": 5.03}, "d_band_centre_of_the_bonded_atoms_when_clean_eV": -2.02, "largest_move_of_a_slab_atom_Å": 0.13, "wavenumbers_cm-1": "167 226 282 339 357 429 486 524 545 577 653 711 777 819 875 901 940 976 1034 1105 1148 1195 1235 1303 1364 2904 2942 2962 2989 3008", "poses_and_their_eV_above_it_on_the_structures_mesh": [["C to 2 Ir (×2); C to 1 Ir (×3)", 0.0], ["C to 2 Ir (×3); C to 1 Ir (×2); H to 1 Ir", 0.06], ["C to 2 Ir (×2); C to 1 Ir (×3)", 0.09]], "structure_Å": "C1 0.00 0.00 1.67; H2 -0.05 -0.89 2.31; C3 0.93 0.99 2.13; H4 1.65 0.62 2.87; C5 0.95 2.45 1.98; H6 1.76 2.91 2.58; C7 -0.27 3.31 1.86; H8 -1.05 3.14 2.63; C9 0.01 4.76 1.58; H10 -0.02 5.45 2.45; Ir(s) 1.53 -0.11 0.12; Ir(s) -1.28 -0.06 0.09; Ir(s) 1.52 2.62 -0.03; Ir(s) -1.25 2.67 0.03; Ir(s) 1.42 5.33 0.10; Ir(s) -1.26 5.37 0.05"}, "doubts": ["Some of these results are doubtful; see the notes after them."], "notes_on_the_results": {"doubts": ["In DFT 2 of its 6 starts didn't stay whole, and the lowest of those became CHCHCCHCH* + H*, so this minimum may be a high and short-lived one, whose energy is no guide to how strongly the face binds it."]}, "run_times": ["a search for a fragment's poses with the learned potential PET-MAD (90 atoms): 1,007 s on 16 vCPUs (Intel Xeon).", "relaxations with a learned potential, and not DFT (90 atoms): 20 s on one shared H100.", "rev-vdW-DF2 relaxation of a slab, 7 runs (80 to 90 atoms): 58 to 436 s each on 16 vCPUs (AMD EPYC, Intel Xeon).", "rev-vdW-DF2 single point on a slab, with a search for lower electronic states, 4 runs (80 to 90 atoms): 29 to 641 s each on 16 vCPUs (AMD EPYC).", "r²SCAN+rVV10 single point on a slab, with a search for lower electronic states, 2 runs (80 to 90 atoms): 193 to 244 s each on 16 vCPUs (AMD EPYC).", "optB88-vdW single point on a slab, with a search for lower electronic states, 2 runs (80 to 90 atoms): 49 to 123 s each on 16 vCPUs (AMD EPYC, Intel Xeon).", "RPBE single point on a slab, with a search for lower electronic states, 2 runs (80 to 90 atoms): 47 to 56 s each on 16 vCPUs (AMD EPYC).", "rev-vdW-DF2 force constants of an adsorbate by finite differences in the DFT code, 2 runs (90 atoms): 1,321 to 4,985 s each on 16 vCPUs (Intel Xeon)."]}